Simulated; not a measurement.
{"formula": "La8AsP3Te4", "space_group": "R-3m", "property": "relaxed structure and formation energy", "method": {"name": "r²SCAN+rVV10", "program": "dft"}, "notes": ["A learned potential took the relaxation's first steps, and DFT finished it. No distortion of lower symmetry was looked for, except any that an order of spins or orbitals brings, so the crystal may be unstable against one.", "The values with spin–orbit coupling rest on a further run, with no atom moved. All the others leave it out.", "The hull is built from a list of measured and predicted phases of these elements, in the same method. Most of those were relaxed by a learned potential and then loosely by DFT, which in a few left the potential's cell as it was.", "The states at the Fermi level are averaged over about 0.1 eV.", "A label such as La1 counts that element's sites, in the structure's order.", "The formation energy is relative to double hcp La, grey As, black P (measured enthalpies usually start from red P or else from white P, which lies higher) and trigonal Te.", "Our list of phases has no other structure of this formula, so none was compared."], "values": {"formation_energy_eV_per_atom": -1.911, "energy_above_hull_meV_per_atom": 1, "cohesive_energy_eV_per_atom": 5.51, "band_gap_eV": 0.0, "states_at_fermi_level_per_eV_per_atom": 0.44, "unenhanced_sommerfeld_coefficient_mJ_per_K2_per_mol_of_atoms": 1.03, "density_g_per_cm3": 6.04, "volume_Å3_per_atom": 30.75, "magnetic_order": "none", "formation_energy_with_spin_orbit_eV_per_atom": -1.909, "band_gap_with_spin_orbit_eV": 0.0, "states_at_fermi_level_with_spin_orbit_per_eV_per_atom": 0.44, "dimensions_of_bonding": 3, "is_polar": false, "nearest_neighbours_Å": {"La–P": 2.99, "La–As": 3.03, "La–Te": 3.25}, "neighbours": {"La1": "3 P at 2.99 Å and 3 Te at 3.29 Å [LaP₃Te₃ octahedron, angles 83 to 94°]", "La2": "2 P at 2.99 Å, 1 As at 3.03 Å and 3 Te (1 at 3.25 and 2 at 3.29 Å) [LaP₂AsTe₃ octahedron, angles 83 to 94°]", "As": "6 La at 3.03 Å", "P": "6 La at 2.99 Å", "Te1": "6 La at 3.25 Å", "Te2": "6 La at 3.29 Å"}, "lowest_mixture_of_other_formulas": [{"formula": "La2PTe", "space_group": "R-3m", "share_of_atoms": 0.75, "formation_energy_eV_per_atom": -1.913, "structure_is_from": "Alexandria"}, {"formula": "La2AsTe", "space_group": "R-3m", "share_of_atoms": 0.25, "formation_energy_eV_per_atom": -1.906, "structure_is_from": "Alexandria"}], "energy_above_that_mixture_meV_per_atom": 1}, "structure": {"cell": {"a": 8.748, "c": 22.27}, "sites": [["La", "6c", 0, 0, 0.261], ["La", "18h", 0.1647, 0.8353, 0.5936], ["As", "3a", 0, 0, 0], ["P", "9e", 0.5, 0, 0], ["Te", "3b", 0, 0, 0.5], ["Te", "9d", 0.5, 0, 0.5]], "relaxed_in": "r²SCAN+rVV10", "before_relaxation": {"source": "a calculated one from the Alexandria database", "space_group": "R-3m", "cell": {"a": 8.76, "c": 22.36}, "sites": [["La", "6c", 0, 0, 0.2614], ["La", "18h", 0.1644, 0.8356, 0.5938], ["As", "3a", 0, 0, 0], ["P", "9e", 0.5, 0, 0], ["Te", "3b", 0, 0, 0.5], ["Te", "9d", 0.5, 0, 0.5]]}}, "notes_on_the_results": {"notes": ["Through its 3 P and 3 Te, La1 shares edges with 12 La, and corners with 6 La (La–P/Te–La 180°). Through its 1 As, 2 P and 3 Te, La2 shares edges with 12 La, and corners with 6 La (La–P/As/Te–La 180°).", "No lower state came from starting with parallel spins."], "on_the_method": {"known_error": "On compounds with a large volume per atom in our tests, it missed measured formation enthalpies by 0.06 eV per atom and volumes by 1.7% on average. Its competing phases and elements may have used any of our builds. Put on one zero, their energies agreed within 0.13 meV per atom in nine of ten, but about one magnetic run in fifty ended in another state."}}, "run_times": {"relaxation_and_ground_state": ["The learned potential PET-MAD, first guess at the structure, which DFT may not use (16 atoms): 10 s on 4 vCPUs (AMD EPYC).", "r²SCAN+rVV10 single point, 2 runs (16 atoms): 18 s (4×4×4 k-mesh, light settings) and 26 s (25 k-points, spin-polarised) on 4 vCPUs (AMD EPYC).", "r²SCAN+rVV10 single point, 3 runs (16 atoms): from 11 s (4×4×4 k-mesh, spin-polarised, light settings) to 19 s (448 k-points) on 16 vCPUs (AMD EPYC), summing to 41 s.", "r²SCAN+rVV10 relaxation (16 atoms, 108 k-points, 4 steps): 15 s on 16 vCPUs (AMD EPYC).", "r²SCAN+rVV10 single point with band energies (16 atoms, 98 k-points, bands at 60 k-points): 23 s on 16 vCPUs (AMD EPYC).", "r²SCAN+rVV10 single point with density of states (16 atoms, 50 k-points, 400-point k-mesh for the density of states): 19 s on 16 vCPUs (AMD EPYC).", "r²SCAN+rVV10+SOC single point with density of states (16 atoms, 50 k-points, 400-point k-mesh for the density of states): 59 s on 16 vCPUs (AMD EPYC).", "Together these used 45 vCPU-minutes."]}}